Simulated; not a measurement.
{"formula": "Bi12GeO20", "space_group": "I23", "property": "point defect", "of": {"defect": "interstitial Ge"}, "method": {"name": "r²SCAN supercell at one k-point, searched from several starting structures in PBEsol, relaxed in VASP, given its energies by single points in our DFT code, corrected for its size, and set against HSE06's band edges", "program": "VASP 6.6.1 for the supercells' structures, with our DFT code for their energies, our DFT code for the band edges and the permittivity, and pydefect 0.10.1 for the correction", "known_error": "This sort of defect wasn't checked systematically, but donors' levels deeper than 0.1 eV were 0.4 eV from measured ones on average, and anion vacancies' 0.6 eV; formation energies were 0.5 eV off for Schottky and Frenkel pairs, nearly all in halides, and a like calculation of neutral oxygen vacancies was 0.8 eV off. All those tests but the oxygen vacancies' had VASP's energies for the supercells, and not our DFT code's. The cells weren't relaxed again in our DFT code, which would usually change the energies only slightly. A capture's relaxation and emission peak are more sensitive to that."}, "notes": ["The remaining notes are on the crystal's structure and ground state.", "With spin–orbit coupling a gap in r²SCAN is usually too narrow, so it needn't be nearer the real one than the gap without."], "caution": "Some of these results are doubtful; see the notes after them.", "structure": {"cell": {"a": 10.191}, "sites": [["Bi", "24f", 0.0165, 0.1762, 0.6813], ["Ge", "2a", 0, 0, 0], ["O", "8c", 0.1004, 0.1004, 0.1004], ["O", "8c", 0.3049, 0.3049, 0.3049], ["O", "24f", 0.0127, 0.3663, 0.2514]], "relaxed_in": "r²SCAN", "starting_structure": "a measured one from the Crystallography Open Database"}, "values": {"host_band_gap_eV": 3.62, "stable_charges": null, "transition_levels": [{"charges": "+4/+2", "above_valence_band_eV": 1.42, "below_conduction_band_eV": 2.21}, {"charges": "+2/0", "above_valence_band_eV": null, "below_conduction_band_eV": null}], "formation_energy_with_fermi_level_at_valence_band_top_eV": {"+4": -4.7, "+3": -2.86, "+2": -1.87, "+1": null, "0": 4.65, "-1": 8.37}, "formation_energy_with_fermi_level_in_mid_gap_eV": 1.76, "growth_for_these_energies": {"favours_the_defect": "most", "chemical_potentials_from_elements_at_0_K_eV": {"Ge": -1.44}, "in_equilibrium_with": ["elemental Bi", "solid Bi₄Ge₃O₁₂ from the Materials Project"]}, "opposite_growth": {"chemical_potentials_from_elements_at_0_K_eV": {"Ge": -4.28}, "in_equilibrium_with": ["O₂ gas at 1000 K and 1 bar", "solid Bi₂O₃ from the Materials Project"], "adds_to_formation_energy_eV": 2.85}, "capture_of_a_carrier": {"charge_before": 3, "captures": "hole", "zero_phonon_line_eV": 1.84, "relaxation_energy_eV": 1.32, "mean_phonon_energy_meV": 35, "huang_rhys_factor": null, "classical_barrier_to_nonradiative_capture_eV": 0.05, "emission_peak_if_radiative_eV": null, "emission_width_at_300_K_eV": null}}, "ground_state": {"method": "r²SCAN", "program": "our DFT code", "energy_above_hull_meV_per_atom": 0, "magnetic_order": "none"}, "notes_on_the_results": {"notes": ["Charges from +4 to −2 were calculated, in a supercell of 66 atoms whose images lie 10.2 Å apart. There, at one mean-value k-point, away from Γ, VASP relaxed 22 defect structures with PBEsol, and then, with r²SCAN, the best at each charge that the defect held. A relaxation stops, often at its first step in the second functional, once it is predicted to gain under 4 meV more in the first or 8 meV in the second, and that gain is counted. One that runs out of steps may have up to 50 meV left. The size correction (after Kumagai and Oba) uses a static permittivity of 37.", "Aligned by the mean electrostatic potential, HSE06's valence-band top lies 0.51 eV below r²SCAN's, and its conduction-band bottom 0.20 eV above r²SCAN's, whose gap is 2.91 eV with the supercell's settings. These values leave out spin–orbit coupling, which narrows the ground state's gap by 0.32 eV. Unless it is said below, a deep level stays put while those edges move, so its depth changes by that edge's shift.", "The formation energies and levels are from single points in our DFT code with r²SCAN, at the same k-point, on the structures that VASP relaxed: the perfect cell's and the defect's at charges of +4, +3, +2, +1, 0, −1 and −2. The elements' energies are our DFT code's too, as the chemical potentials are. The structures, the spins, the orbitals that decide which states count and the relaxation that follows a capture are VASP's. So are r²SCAN's own gap and band edges above.", "The level (+4/+2) takes more than one electron at once (negative U), and there the charge +3 lies 0.43 eV higher. No negative state was found to be stable in the gap (though the crossing (0/−2) lies only 0.03 eV inside the conduction band).", "At a charge of +2, it has 3 O at 1.89 Å. At a charge of +4, it has 4 O at 1.77 Å, and 2 O atoms have moved 0.9 Å towards it. At a charge of 0, it has 2 O at 1.92 Å, and one O atom has moved 0.9 Å away from it.", "At a charge of −2 it or the atoms near it can rearrange, but the best such structure that was found misses being stable by 0.07 eV where it comes nearest: it has 2 O at 1.95 Å, and 2 O atoms have moved 0.7 Å away from it.", "From its element at 0 K, whatever else that would form, it costs 1.43 eV less.", "At a charge of +3 the defect can capture a hole from the valence-band top, which frees 1.84 eV. The atoms then move, by 10.1 amu^½ Å in mass-weighted distance, and give 1.32 eV to phonons, so the emission peaks at 0.52 eV. Of that relaxation, 0.36 eV is the correction for the cell's size, mostly for the ions' polarisation beyond it. The motion and its forces are only those within the cell. By the forces that set off that motion, the phonons' mean energy is 35 meV, and so the Huang–Rhys factor is 38. That makes the band 0.50 eV wide at half its height in the cold, and 0.66 eV at 300 K. The two states' parabolas cross 0.05 eV up, which is the classical barrier to capture without light. Any error in HSE06's gap passes into these energies. This capture is at the level (+4/+3), 1.84 eV above the valence-band top and 1.78 eV below the conduction-band bottom. That isn't among the levels above, since the state at a charge of +3 misses being stable by 0.43 eV where it comes nearest. In that state, with one unpaired electron and 73% of the atoms' spin on one Ge and two O, it has 4 O at 1.84 to 1.95 Å. Stiff modes rule the phonons' mean energy, and far softer ones the atoms' motion, so that Huang–Rhys factor can't be trusted. By these energies so much of what the capture frees goes to phonons that it would hardly give light, so its peak and width are only for information. In our tests in GaN, this method's emission peaks were 0.15 to 0.9 eV too low.", "These numbers aren't settled, and are only for information. With the Fermi level at the valence-band top, the formation energy came out at 11.97 eV at a charge of −2.", "O₂ is taken as no richer than at 1000 K and 1 bar, and all else is at 0 K. With the Fermi level near enough to the valence-band top its energy is below zero, so it would form until it had pushed the Fermi level back.", "At a charge of −1, where it isn't stable, the last carriers may be the band's own, which only so small a cell holds near the defect. Each charge's spin was chosen in PBEsol, at a k-point that splits degenerate levels, so a higher one may be the true one. Only its likeliest places were calculated, so a lower one may have been missed. Only the nearest neighbours are listed, so longer bonds may be left out. In such a compound of Bi, HSE06's gap may be too wide as well as too narrow, and the levels' depths err with it. The edges' error also passes into the formation energies of charged states, and of those with a shallow or localised carrier.", "At some charges this defect may be lower with a carrier that traps itself beside it, since such a trap wasn't sought at every charge. So the values that this is likeliest to change aren't given, and the others are for the structures that were found.", "The remaining notes are on the crystal's structure and ground state.", "The ground state's band edges weren't searched for again with spin–orbit coupling, so its gap with that may be too wide.", "Without spin–orbit coupling, a wide gap in r²SCAN of an oxide of Bi is typically within about 10% of the measured edge of absorption."]}, "run_times": {"this_property": ["Our DFT code, r²SCAN single point, 9 runs: from 18 s (66 atoms, 1 k-point) to 65 s (67 atoms, 1 k-point, spin-polarised, charged cell) on 4 vCPUs (Intel Xeon), summing to 5.8 min.", "Our DFT code, HSE06 single point with band energies (33 atoms, 3×3×3 k-mesh, bands at 2 k-points): 2.7 min on 16 vCPUs (Intel Xeon).", "Our DFT code, r²SCAN single point with band energies (33 atoms, 32 k-points, bands at 4 k-points): 27 s on 4 vCPUs (AMD EPYC).", "Our DFT code, r²SCAN DFPT Γ-point phonons, permittivity and Born charges with their ground state (33 atoms, 3×3×3 k-mesh, further k-points of its own for the field's response): 2.0 min on 16 vCPUs (AMD EPYC).", "pydefect, finite-size charge corrections, 28 runs: 2 to 3 s each on 4 vCPUs, summing to 74 s.", "Its runs, timed or not, include those on the perfect crystal, and any on an element, but not those behind its hull of competing phases."]}}